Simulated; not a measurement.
{"formula": "HfTi4Zn5", "space_group": "P4/mmm", "property": "plasma frequency and Fermi velocity", "method": {"name": "r²SCAN", "program": "The DFT code and BoltzTraP2 26.3.1", "known_error": "In our tests on 28 metals, its plasma frequencies missed the measured ones by 13% in the median and were mostly too high, most of all in the magnets Fe and FeSn, at 1.7 and 2.6 times the measured."}, "notes": ["BoltzTraP2 interpolated the bands from 2079 irreducible k-points. The sums over the Fermi surface are at 300 K, without spin–orbit coupling, averaged over magnetic domains. The plasma frequency is Drude's, unscreened. All electrons are taken to have one mean free path λ, which isn't calculated. Correlations that make electrons heavier are left out.", "These are the figures of the magnetic order that is given, and can change much with that order."], "caution": "The crystal's structure or ground state is in some doubt; see the notes after the results.", "structure": {"cell": {"a": 3.161, "c": 15.721}, "sites": [["Hf", "1a", 0, 0, 0], ["Ti", "2g", 0, 0, 0.2076], ["Ti", "2g", 0, 0, 0.4024], ["Zn", "1d", 0.5, 0.5, 0.5], ["Zn", "2h", 0.5, 0.5, 0.1114], ["Zn", "2h", 0.5, 0.5, 0.305]], "relaxed_in": "r²SCAN", "starting_structure": "a calculated one from the Alexandria database"}, "values": {"plasma_frequency_eV": 1.61, "rms_fermi_velocity_1e5_m_per_s": 2.56, "resistivity_times_mean_free_path_1e-16_ohm_m2": 51.6, "lowest_plasma_frequency_eV": 1.53, "highest_plasma_frequency_eV": 1.65, "resistivity_times_mean_free_path_along_best_axis_1e-16_ohm_m2": 50.0, "resistivity_times_mean_free_path_along_worst_axis_1e-16_ohm_m2": 55.0}, "ground_state": {"method": "r²SCAN", "program": "dft", "energy_above_hull_meV_per_atom": 32, "magnetic_order": "antiferromagnetic", "kind_of_order_is_decided_in_this_method": false}, "notes_on_the_results": {"notes": ["The plasma frequency is 1.65 eV in the ab plane and 1.53 along c, with a root mean square of 1.61. On their own k-mesh, these sums have 0.24 states per eV and atom at the Fermi level.", "The resistivity times λ is 50.0 × 10⁻¹⁶ Ω m² in the ab plane and 55.0 along c, with a harmonic mean of 51.6.", "The remaining notes are on the crystal's structure and ground state.", "The magnetic order is undecided, since the lowest states are too close to rank with confidence. Only some starts reach its moments, and DFT often gives such a metal moments that the real one lacks, so this one's may not be real."]}, "run_times": {"this_property": ["r²SCAN single point with band energies, 13 runs (20 atoms, 288 k-points, spin-polarised): from 71 s (bands at 64 k-points) to 2.6 min (bands at 320 k-points) on 16 vCPUs (AMD EPYC), summing to 27 min.", "BoltzTraP2, band interpolation and Boltzmann transport, 5 runs (20 atoms, 26 bands): from 4 s (64 irreducible k-points) to 30 s (2,079 irreducible k-points) on 4 vCPUs (AMD EPYC), summing to 57 s.", "Together these used 7.3 vCPU-hours."]}}